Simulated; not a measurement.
{"formula": "Sr2YbSbBr3", "space_group": "P4/mmm", "property": "orbital make-up of the electronic states", "method": {"name": "r²SCAN+rVV10, with Löwdin's projections of the states", "program": "our DFT code", "known_error": "In our tests on 61 crystals, our DFT code and VASP agreed within 0.05 eV on a centre and 1 point on a share nine times in ten, but another choice of orbitals often changes a share by 10 to 60% of itself, and typically moves a centre by 0.1 eV, or by 0.3 for an early metal's d and 0.7 for a metal's p."}, "notes": ["Our DFT code projects the states on free atoms' orbitals, made orthogonal by Löwdin's method, and our own script averages over energy, so counts and shares are approximate.", "A shell's centre is the mean energy of the middle 80% of its filled states, over all its element's atoms, and its marks are the means around their 10% and 90% points. Its count includes its share of the bonds, so a formally empty shell has one too.", "Energies are from the valence-band top, and states are counted down to −12 eV, or −17 for Yb 5d, Sb 5s, Sb 5p and Br 4p. A shell may have gaps between its marks, so its centre is a mean and needn't be a level. Weight in a distant band can pull a mark far out, and the centre too.", "The shares of the highest filled and the lowest empty state are means over any states that are degenerate with them. Those within 0.3 eV can differ, since a flatter band nearby can outweigh that state.", "The rest of the states lies in shells that aren't named, such as most elements' outer s, or in no orbital, as between the atoms. Most metals' empty p shells aren't projected on, so their neighbours' counts and shares take in part of that weight.", "The empty d shell of Sr is projected on for the shares, and not for the counts.", "The d shells of Sr and Yb are wide enough to take in part of the neighbours' states, so their weight in the filled states can be too high.", "These states are calculated without spin–orbit coupling, which would split Br 4p, Sb 5p and Yb 4f, and could mix or swap the make-up of the band edges.", "The remaining notes are on the crystal's structure and ground state.", "r²SCAN binds trivalent Yb too weakly, by about 0.6 eV for each Yb atom beyond its usual error, and divalent YbCl₂ by 0.4, in our tests against measurement.", "r²SCAN puts ytterbium's filled 4f states too high, so the real gap may be much wider than r²SCAN's.", "The ground state's two gaps alone don't show whether spin–orbit coupling has inverted the bands.", "With spin–orbit coupling a gap in r²SCAN+rVV10 is usually too narrow, unless the bands are inverted, so it needn't be nearer the real one than the gap without."], "structure": {"cell": {"a": 6.323, "c": 6.17}, "sites": [["Sr", "2e", 0, 0.5, 0.5], ["Yb", "1a", 0, 0, 0], ["Sb", "1b", 0, 0, 0.5], ["Br", "1d", 0.5, 0.5, 0.5], ["Br", "2f", 0, 0.5, 0]], "relaxed_in": "r²SCAN+rVV10", "starting_structure": "a calculated one from the Open Quantum Materials Database"}, "values": {"filled_shells": {"Yb 5d": {"electrons_per_atom": 1.2, "centre_eV": -4.35, "lower_mark_eV": null, "upper_mark_eV": -1.9}, "Yb 4f": {"electrons_per_atom": 13.9, "centre_eV": -0.08, "lower_mark_eV": -0.1, "upper_mark_eV": -0.1}, "Sb 5s": {"electrons_per_atom": 1.6, "centre_eV": -9.34, "lower_mark_eV": -9.5, "upper_mark_eV": -8.8}, "Sb 5p": {"electrons_per_atom": 4.7, "centre_eV": -2.34, "lower_mark_eV": -3.0, "upper_mark_eV": -1.8}, "Br 4p": {"electrons_per_atom": 5.6, "centre_eV": -5.22, "lower_mark_eV": -5.8, "upper_mark_eV": -4.4}}, "shares_within_0.3_eV_of_the_valence_band_top_percent": {"Yb 4f": 99}, "shares_within_0.3_eV_of_the_conduction_band_bottom_percent": {"Sr 4d": 58, "Yb 5d": 35, "Sb 5p": 1, "Yb 4f": 1, "Br 4p": 1, "the rest": 4}, "shares_of_the_highest_filled_state_percent": {"Yb 4f": 94, "Sb 5p": 5, "Br 4p": 1}, "shares_of_the_lowest_empty_state_percent": {"Sr 4d": 54, "Yb 5d": 43, "the rest": 2}}, "ground_state": {"method": "r²SCAN+rVV10", "program": "our DFT code", "energy_above_hull_meV_per_atom": 73, "magnetic_order": "none"}, "notes_on_the_results": {"notes": ["Part of Yb 5d lies far down, among the s bands, which pull its lower mark down to −8.7 eV, so that isn't given as a value."]}, "run_times": {"this_property": ["Our DFT code, r²SCAN+rVV10 single point with density of states, 2 runs (7 atoms, 5×5×5 k-mesh, 9×9×9 k-mesh for the density of states): 17 s each on 16 vCPUs (Intel Xeon).", "Of these, the runs added for the analysis of the shells (methods run: r²SCAN+rVV10) used 4.5 vCPU-minutes.", "Of these, the runs added for the analysis of the band edges (methods run: r²SCAN+rVV10) used 4.5 vCPU-minutes.", "A calculation may also rest on runs that weren't added for it."]}}